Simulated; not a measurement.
{"formula": "ScZrZn4", "space_group": "F-43m", "property": "optical response and colour of a metal", "method": {"name": "r²SCAN", "program": "dft", "known_error": "In our tests on 21 metals, its reflectance near 633 nm missed the measured one by 4 percentage points in the median, but by 19 to 28 in copper, TiN and AuAl₂, and in an earlier test by 38 in VN."}, "notes": ["The spectrum is that of independent particles, without local fields or spin–orbit coupling. The free electrons' damping isn't calculated, but taken as 0.1 eV. The transitions between bands are smeared by 0.1 eV, and their lifetimes, which would smooth peaks and dips, are left out.", "A reflectance is a flat surface's at normal incidence, and the colour is that of its mirror reflection in daylight. They and ε are means over polarisations. The film is free-standing and has that mean ε, and the sunlight is AM1.5G. The sphere is far smaller than the wavelength, and a value for a range is a mean over photon energy.", "These are the figures of the magnetic order that is given, and can change much with that order. The plasma energy and colour can be far off if the moments are false.", "The lowest plasmon is taken as the first energy at which ε₁ rises through zero with an ε₂ under 2, or under 5 if that zero is sharp. The strongest peak of energy loss can lie far higher. Over 8 eV ε₁ often grazes zero, so the plasmon can be many eV wide, and another zero could have counted. Its energy hasn't been tested against measurement.", "The remaining notes are on the crystal's structure and ground state.", "r²SCAN can give a metal moments that are too large, or that the real one lacks, and can choose the wrong order."], "structure": {"cell": {"a": 7.358}, "sites": [["Sc", "4a", 0, 0, 0], ["Zr", "4c", 0.25, 0.25, 0.25], ["Zn", "16e", 0.6248, 0.6248, 0.6248]], "relaxed_in": "r²SCAN", "starting_structure": "a calculated one from the Alexandria database"}, "values": {"unscreened_plasma_energy_of_free_electrons_eV": 3.98, "lowest_plasmon_eV": 13.96, "interband_onset_eV": null, "reflectance_percent": {"450 nm": 42, "550 nm": 56, "633 nm": 63, "650 nm": 64}, "permittivity_at_633_nm": {"ε1": -8.7, "ε2": 15}, "interband_ε2": {"0.5 eV": 66, "0.75 eV": 58, "1 eV": 43, "1.25 eV": 35, "1.5 eV": 30, "2 eV": 14, "3 eV": 9.2, "5 eV": 9.6}, "plasmonic_quality_−ε1/ε2_at_633_nm": 0.59, "colour_CIELAB": {"L*": 79, "a*": 2, "b*": 14, "C*": 14}, "sunlight_absorbed_by_an_opaque_piece_percent": 39, "daylight_through_a_10_nm_film_percent": 35, "absorption_of_a_small_sphere_in_water_um2_per_um3": {"400 to 700 nm": 23, "700 to 1350 nm": 4.4}, "mean_interband_ε2_from_800_to_2500_nm": 45}, "ground_state": {"method": "r²SCAN", "program": "dft", "energy_above_hull_meV_per_atom": 39, "magnetic_order": "ferromagnetic"}, "notes_on_the_results": {"notes": ["The mean ε₁ first rises through zero at 2.83 eV, but with an ε₂ of 9.1 that is too damped to count as a plasmon. The lowest zero that is sharp, or has little loss, is the plasmon at 13.96 eV.", "Up to 8 eV, the mean ε₂ of the transitions between bands has a local peak of 16 at 5.5 eV. It is already over 1 at 0.3 eV, the lowest energy that is looked at, so no onset is given. A clear window, in which it stays under 1 just above the plasmon, is looked for only where the plasmon lies under 5 eV.", "Between 0.5 and 5 eV, a small sphere of it in water absorbs with its most prominent peak at 4.64 eV, where its cross-section for each volume is 41 μm² per μm³ and ε is 2.0 + 8.5i. The sphere's plasmon needs ε₁ near −3.5 and a small ε₂.", "The remaining notes are on the crystal's structure and ground state.", "Another structure of this formula, one from Alexandria in space group Immm, lies 22 meV per atom below the crystal."]}, "run_times": {"this_property": ["r²SCAN single point with independent-particle optics (6 atoms, 1,024 k-points, 79 bands, k·p interpolation between the k-points, spin-polarised): 99 s on 4 vCPUs (Intel Xeon)."]}}